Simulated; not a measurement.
{"formula": "Sr3Ga3N5", "space_group": "P-1", "property": "Seebeck coefficient against doping and temperature", "of": {"carriers": "electrons"}, "method": {"name": "Boltzmann equation at a constant relaxation time, on r²SCAN's bands with spin–orbit coupling", "program": "The DFT code and BoltzTraP2 26.3.1"}, "notes": ["BoltzTraP2 interpolated the bands from 241 k-points that symmetry leaves distinct, and misses further points near the edges by about 1 meV.", "Each mass is that of one parabolic band with as many electrons and the same conductivity or Seebeck coefficient.", "The values without an axis are for grains of all orientations side by side. In so low a symmetry the axes are the conductivity's principal ones, which are found anew at each doping and temperature.", "While one sign of carrier conducts, the coefficient depends on how the relaxation time changes with energy, and not on its length. The second set of values has scattering in proportion to the density of states, which in doped crystals missed measurements by more, nearly always falling short, and sometimes had the wrong sign.", "The highest power factor is sought among the dopings of 10¹⁷ to 10²¹ per cm³ that give the coefficient the carriers' own sign, and leave the Fermi level within 0.5 eV of the gap.", "Doping only moves the Fermi level in the static crystal's bands, which is crude at 10²¹ per cm³. Phonon drag and polarons are left out, and whether the crystal can be so doped or so heated isn't calculated.", "The remaining notes are on the crystal's structure and ground state.", "The gap in r²SCAN is typically 20 to 30% too narrow, by our tests."], "caution": "Some of these results are doubtful; see the notes after them.", "structure": {"cell": {"a": 5.932, "b": 7.212, "c": 8.684, "alpha": 108.36, "beta": 103.6, "gamma": 95.27}, "sites": [["Sr", "2i", 0.1564, 0.1548, 0.2025], ["Sr", "2i", 0.1682, 0.3623, 0.8733], ["Sr", "2i", 0.3184, 0.911, 0.6087], ["Ga", "2i", 0.2088, 0.455, 0.5686], ["Ga", "2i", 0.3776, 0.6212, 0.2845], ["Ga", "2i", 0.4088, 0.8159, 0.973], ["N", "2i", 0.1139, 0.5525, 0.3816], ["N", "2i", 0.2459, 0.723, 0.11], ["N", "2i", 0.2658, 0.0267, 0.9061], ["N", "2i", 0.3389, 0.2131, 0.5272], ["N", "2i", 0.4553, 0.6095, 0.7771]], "relaxed_in": "r²SCAN", "starting_structure": "a measured one from the Crystallography Open Database"}, "values": {"net_doping_per_cm3": [1e+18, 1e+19, 1e+20, 1e+21], "seebeck_coefficient_microvolt_per_K": {"300 K": [-307, -131, -35, null], "600 K": [-398, -208, -69, null], "900 K": [-453, -260, -101, null]}, "seebeck_coefficient_with_scattering_by_density_of_states_microvolt_per_K": {"300 K": [-256, -92, -16, null], "600 K": [-344, -159, -34, null], "900 K": [-396, -205, -54, null]}, "seebeck_coefficient_by_axis_microvolt_per_K": {"best conducting": {"300 K": [-306, -131, -35, null], "600 K": [-397, -208, -69, null], "900 K": [-452, -259, -100, null]}, "second": {"300 K": [-307, -131, -36, null], "600 K": [-398, -209, -71, null], "900 K": [-454, -261, -103, null]}, "third": {"300 K": [-307, -131, -35, null], "600 K": [-398, -208, -69, null], "900 K": [-452, -259, -99, null]}}, "conductivity_over_relaxation_time_1e18_per_ohm_m_s": {"300 K": [0.12, 1.1, 9.5, null], "600 K": [0.11, 1.1, 9.3, null], "900 K": [0.1, 1.0, 9.0, null]}, "conductivity_over_relaxation_time_by_axis_1e18_per_ohm_m_s": {"best conducting": {"300 K": [0.13, 1.3, 10, null], "600 K": [0.12, 1.2, 10, null], "900 K": [0.12, 1.1, 9.9, null]}, "second": {"300 K": [0.12, 1.1, 9.5, null], "600 K": [0.11, 1.1, 9.4, null], "900 K": [0.1, 1.0, 9.1, null]}, "third": {"300 K": [0.1, 1.0, 8.4, null], "600 K": [0.098, 0.96, 8.2, null], "900 K": [0.092, 0.91, 7.9, null]}}, "fermi_level_above_the_conduction_band_bottom_eV": {"300 K": [-0.02, 0.06, 0.3, null], "600 K": [-0.11, 0.03, 0.29, null], "900 K": [-0.21, -0.02, 0.27, null]}, "conductivity_mass_in_electron_masses": {"300 K": [0.24, 0.25, 0.3, null], "600 K": [0.25, 0.26, 0.3, null], "900 K": [0.27, 0.27, 0.31, null]}, "seebeck_mass_in_electron_masses": {"300 K": [0.23, 0.23, 0.25, null], "600 K": [0.24, 0.24, 0.26, null], "900 K": [0.24, 0.24, 0.26, null]}, "highest_power_factor_over_relaxation_time_1e10_W_per_m_K2_s": {"300 K": 1.9, "600 K": 5.3, "900 K": 9.5}, "doping_at_that_power_factor_per_cm3": {"300 K": 1e+19, "600 K": 3e+19, "900 K": 5e+19}, "seebeck_coefficient_at_that_power_factor_microvolt_per_K": {"300 K": -133, "600 K": -135, "900 K": -136}, "gap_of_these_bands_eV": 1.89}, "ground_state": {"method": "r²SCAN", "program": "dft", "energy_above_hull_meV_per_atom": 0, "magnetic_order": "none"}, "notes_on_the_results": {"notes": ["The bands have a gap of 1.89 eV, against a gap of 1.89 eV without spin–orbit coupling.", "Within 0.3 eV of their bottom, the conduction bands have minima at Γ (one valley).", "A null Seebeck coefficient at one doping is where the Fermi level would lie over 0.5 eV beyond the gap, which wasn't calculated."], "on_the_method": {"known_error": "In our only tests with gaps over 1 eV in r²SCAN, on three oxides and TiCoSb, whose gaps reach 2.2 eV, it fell short of all 14 measured coefficients, typically by a third."}}, "run_times": {"this_property": ["r²SCAN+SOC single point with band energies, 3 runs (22 atoms, 36 k-points): from 65 s (bands at 71 k-points) to 1.9 min (bands at 135 k-points) on 16 vCPUs (AMD EPYC), summing to 4.2 min.", "BoltzTraP2, band interpolation and Boltzmann transport (22 atoms, 13 bands, 241 irreducible k-points): 10 s on 4 vCPUs (AMD EPYC).", "BoltzTraP2, band interpolation and search for valleys (22 atoms, 13 bands, 241 irreducible k-points): 4 s on 4 vCPUs (Intel Xeon).", "Together these used 68 vCPU-minutes."]}}